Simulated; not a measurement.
{"formula": "ScMgCu2", "space_group": "P4/mmm", "property": "electric field gradients and quadrupole couplings", "method": {"name": "r²SCAN", "program": "dft", "known_error": "In our tests on 74 crystals, 83 quadrupole couplings of various elements lay typically 10% from the measured ones, and within 25% four times in five, though small ones can be far off."}, "notes": ["The gradients are for atoms at rest. Vzz is the tensor's principal value of largest size. A coupling is the size of eQVzz/h, for the isotope's tabulated quadrupole moment Q (Stone, IAEA, INDC(NDS)-0833, 2021)."], "caution": "Some of these results are doubtful; see the notes after them.", "values": {"sites": {"Sc": {"Vzz_1e21_V_per_m2": -0.31, "asymmetry": 0.0, "isotope": "45Sc", "quadrupole_coupling_size_MHz": 1.66, "highest_NQR_line_MHz": 0.356}, "Mg": {"Vzz_1e21_V_per_m2": -0.59, "asymmetry": 0.0, "isotope": "25Mg", "quadrupole_coupling_size_MHz": 2.84, "highest_NQR_line_MHz": 0.851}, "Cu": {"Vzz_1e21_V_per_m2": -0.57, "asymmetry": 0.0, "Vzz_axis": "along c", "isotope": "63Cu", "quadrupole_coupling_size_MHz": 3.02, "highest_NQR_line_MHz": 1.51}}}, "structure": {"cell": {"a": 3.189, "c": 6.387}, "sites": [["Sc", "1a", 0, 0, 0], ["Mg", "1b", 0, 0, 0.5], ["Cu", "2h", 0.5, 0.5, 0.2477]], "relaxed_in": "r²SCAN", "starting_structure": "a calculated one from the Open Quantum Materials Database"}, "ground_state": {"method": "r²SCAN", "program": "dft", "energy_above_hull_meV_per_atom": 42, "magnetic_order": "none"}, "notes_on_the_results": {"notes": ["By Löwdin's projections, Cu's d orbitals hold 9.76 electrons, and dxy + dx²−y² − (dxz + dyz)/2 − dz² is −0.01, with z along the axis of Vzz. These counts move charge from anions to cations, so they compare only between sites with like neighbours, and to about 0.03 electron. A positive imbalance makes Vzz more positive, but uneven p orbitals, which aren't counted, often outweigh it.", "At Sc and Mg, a coarser mesh of k-points may change the gradient by up to a quarter, or by 0.04 × 10²¹ V/m² where it is small.", "The remaining notes are on the crystal's structure and ground state.", "Another structure of this formula, one built by analogy with a form of ScCu₂Zn, in space group Fm-3m, lies 32 meV per atom below the crystal."]}, "run_times": {"this_property": ["r²SCAN single point with electric field gradients (4 atoms, 15,000 k-points): 20 s on 16 vCPUs (Intel Xeon).", "r²SCAN single point with electric field gradients (4 atoms, 5,832 k-points): 51 s on 4 vCPUs (Intel Xeon).", "r²SCAN single point (4 atoms, 3,150 k-points): 24 s on 4 vCPUs (Intel Xeon).", "Together these used 10 vCPU-minutes."]}}